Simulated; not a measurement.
{"formula": "Er7IrI12", "space_group": "R-3", "property": "electric field gradients and quadrupole couplings", "method": {"name": "r²SCAN+rVV10", "program": "our DFT code", "known_error": "These runs use's own PAW data, which differ from the ground state's."}, "notes": ["The gradients are for atoms at rest. Vzz is the tensor's principal value of largest size. A coupling is the size of eQVzz/h, for the isotope's tabulated quadrupole moment Q (Stone, IAEA, INDC(NDS)-0833, 2021). A site's number counts its element's sites in the structure's order.", "Spin–orbit coupling is left out, which can move the gradients at and beside Ir and I. In our tests it moved some heavy elements' by next to nothing, and Bi's in Bi₂Se₃ by over half.", "Any hyperfine field from the 4f moments of Er is left out.", "The remaining notes are on the crystal's structure and ground state.", "Er is calculated as trivalent, with its 4f electrons held in the core, so their moment and levels are left out. Its PAW file is pslibrary's, regenerated with an added f projector that was set by agreement with VASP.", "The ground state's values with spin–orbit coupling are our DFT code's without it, plus the changes that VASP finds in r²SCAN, since our DFT code can't add it with our PAW files that hold 4f electrons in the core."], "caution": "Some of these results are doubtful; see the notes after them.", "values": {"sites": {"Er1": {"Vzz_1e21_V_per_m2": null}, "Er2": {"Vzz_1e21_V_per_m2": null}, "Ir": {"Vzz_1e21_V_per_m2": -5.02, "asymmetry": 0.0, "Vzz_axis": "along c", "isotope": "191Ir", "quadrupole_coupling_size_MHz": 99.0, "highest_NQR_line_MHz": 49.5}, "I1": {"Vzz_1e21_V_per_m2": 16.6, "asymmetry": 0.99, "isotope": "127I", "quadrupole_coupling_size_MHz": 277, "highest_NQR_line_MHz": 73.3}, "I2": {"Vzz_1e21_V_per_m2": 6.54, "asymmetry": 0.82, "isotope": "127I", "quadrupole_coupling_size_MHz": 109, "highest_NQR_line_MHz": 29.6}}}, "structure": {"cell": {"a": 15.31, "c": 10.658}, "sites": [["Er", "3a", 0, 0, 0], ["Er", "18f", 0.0439, 0.1592, 0.3607], ["Ir", "3b", 0, 0, 0.5], ["I", "18f", 0.0159, 0.5872, 0.1586], ["I", "18f", 0.0505, 0.1801, 0.8402]], "relaxed_in": "r²SCAN+rVV10", "starting_structure": "a calculated one from the Materials Project"}, "ground_state": {"method": "r²SCAN+rVV10", "program": "our DFT code", "energy_above_hull_meV_per_atom": 0, "magnetic_order_without_4f_moments": "none"}, "notes_on_the_results": {"notes": ["In 10²¹ V/m², Vzz comes out as +1.95 (asymmetry 0.00) at Er1 and −18.0 (asymmetry 0.31) at Er2. That isn't given as a value, since the 4f electrons are frozen as a round shell, which leaves out their own gradient.", "By Löwdin's projections in our DFT code, Ir's d orbitals hold 7.79 electrons, and dxy + dx²−y² − (dxz + dyz)/2 − dz² is −0.01, with z along the axis of Vzz. These counts move charge from anions to cations, so they compare only between sites with like neighbours, and to about 0.03 electron. A positive imbalance makes Vzz more positive, but uneven p orbitals, which aren't counted, often outweigh it.", "The gradient at Ir is less sure than the known error says.", "Where the asymmetry is near 1, Vzz's sign and axis say little.", "The remaining notes are on the crystal's structure and ground state.", "The ground state's band edges weren't searched for again with spin–orbit coupling, so its gap with that may be too wide.", "In r²SCAN+rVV10, a gap as narrow as this crystal's is often half the real one, or less."]}, "run_times": {"this_property": ["Our DFT code, r²SCAN+rVV10 single point with electric field gradients (20 atoms, 4×4×4 k-mesh): 41 s on 4 vCPUs (Intel Xeon).", "Our DFT code, r²SCAN+rVV10 single point (20 atoms, 4×4×4 k-mesh): 32 s on 16 vCPUs (AMD EPYC).", "Together these used 11 vCPU-minutes."]}}